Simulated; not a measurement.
{"reaction": "HfPh(NMe2)3 → Hf(NMe2)3 + Ph", "what": "Loss of Ph from tris(dimethylamido)(phenyl)hafnium as a radical, in the gas", "ligands": {"Ph": "phenyl", "NMe2": "dimethylamido"}, "about": "Each species is calculated as one uncharged molecule in vacuum, in its lowest form found, whatever its form in a real solid, liquid or vapour. Molecules are chosen to fill series, and some have never been made.", "series": ["Loss of Ph from MPh(NMe2)3 as a radical, in the gas", "Loss of X from Hf(NMe2)3X as a radical, in the gas", "Loss of Ph from HfPhZ3 as a radical, in the gas"], "method": {"program": "The DFT code, in Gaussian basis sets, with all electrons and scalar relativity (X2C).", "structures": "Shapes, conformers and spins were searched with the learned potential OrbMol-v2. The lowest few of each spin were then relaxed in PBE0-D3(BJ), which also gave the harmonic vibrations. That used x2c-TZVPPall on C and H, and the energies' basis on other atoms.", "energies": "Single points on those structures, each with a search for lower electronic states, in x2c-TZVPPall (quadruple zeta from K on) with added diffuse functions, and with no counterpoise correction. Open shells are unrestricted, and so is a singlet where that lowers it. Each species has the spin that is lowest in ωB97M-V, which is the main method. ωB97M(2) is a double hybrid. Its second-order term can fail badly for a partly filled d shell, above all in the first row.", "CCSD(T)": "On restricted Hartree–Fock orbitals, in x2c-TZVPPall, plus MP2's change on going to x2c-QZVPPall with added diffuse functions. Hf to Hg instead have cc-pwCVTZ-PP and cc-pwCVQZ-PP, with core potentials. The valence is correlated, with any shells just under it, and the rest is frozen. It isn't extrapolated to a complete basis.", "thermal_terms": "An ideal gas at 1 bar, of rigid rotors with PBE0-D3(BJ)'s unscaled harmonic vibrations. The entropy of modes under about 100 cm⁻¹ is damped by Grimme's formula. Only one conformer counts, so entropies and free energies of floppy molecules are rough. All the methods share these terms, and the spin–orbit shift.", "charges_and_bond_orders": "Intrinsic charges and spin populations come from the DFT code's own form of intrinsic atomic orbitals, and bond orders are Wiberg–Mayer indices in similar orbitals.", "spin_orbit_coupling": "Its shift is that of self-consistent two-component PBE0, in a triple-zeta basis with spin–orbit core potentials on heavy atoms. A light degenerate radical has its first-order lowering instead, and a free F, Cl or Br atom has its hydride's shift plus that lowering (an atom's from the DFT code's built-in PBE atom)."}, "check_against_measurements": "This reaction counts as unchecked, as the check had too few cases like it. On 30 measured transition metals' bond enthalpies (nearly all to F, Cl or methyl, and none of them to Zr or Hf), ωB97M-V is off by a mean of 18 kJ/mol (4.8%), and passes the marks that were set beforehand.", "check_of_the_search": "Of 139 random reactions that were searched again, with 2.5 times the effort and other random starts, 0 of 263 species and 2 of 32 saddles came out over 4 kJ/mol lower. The largest fall in a barrier was 41 kJ/mol (13%). The reaction enthalpies moved by a mean of 0.1 kJ/mol (0.04%). That leaves out 1 whose repeat hadn't ended.", "products_less_reactants": {"enthalpy_at_298_K_kJ_per_mol": {"ωB97M-V": 388.7, "PBE0-D3(BJ)": 367.5, "r²SCAN-D4": 351.0, "ωB97M(2)": 391.2, "CCSD(T)": 383.2}, "agreement": "The 5 values agree on its sign. They span 40 kJ/mol, or 10% of ωB97M-V's.", "its_parts_kJ_per_mol": {"ωB97M-V electronic energy": 395.3, "spin–orbit shift": 0.4, "PBE0-D3(BJ) zero-point energy": -6.1, "heating to 298 K": -0.9}, "PBE0-D3(BJ)_entropy_at_298_K_J_per_mol_K": 177, "ωB97M-V_Gibbs_energy_at_1_bar_kJ_per_mol": {"298 K": 336, "500 K": 298, "700 K": 260}, "D3(BJ)_dispersion's_part_of_PBE0's_value_kJ_per_mol": 23.3}, "the_broken_bond_in_PBE0-D3(BJ)": {"ligand": "Ph", "distances_Å": {"Hf–C": 2.244}, "bond_order": 0.73, "relaxed_force_constant_N_per_m": 185, "ligand's_intrinsic_charge_e": -0.45, "ligand's_Bader_charge_e": -0.63, "electronic_energy_to_part_the_unrelaxed_fragments_kJ_per_mol": 400, "their_relaxation_afterwards_kJ_per_mol": {"the rest": -6, "the ligand": -20}}, "ceilings_on_the_rate": {"method": "A rough ceiling, as no path was searched: the equilibrium constant, times the rate at which the two products would rejoin if every collision of hard spheres 5 Å across did so, and at most kT/h. A barrier to rejoining, a change of spin or the need to line up makes the real rate lower, perhaps by powers of ten. It's the forward rate alone, in the high-pressure limit, so a small molecule at a reactor's pressure can be far slower, and a surface far faster. The rates aren't checked against measurements, and an error of 10 kJ/mol changes one 8-fold at 300 °C. The methods share their entropies, whose error can be tenfold too, and isn't in the spread.", "200 °C": {"log10_of_the_rate_per_s": {"ωB97M-V": -23.7, "PBE0-D3(BJ)": -21.4, "r²SCAN-D4": -19.6, "ωB97M(2)": -24.0, "CCSD(T)": -23.1}, "spread_across_methods_in_powers_of_ten": 4.4, "in_ωB97M-V": {"set_by": "the products' parting", "ΔH_kJ_per_mol": 386, "log10_of_the_prefactor_of_exp(−ΔH/RT)_per_s": 18.9}}, "300 °C": {"log10_of_the_rate_per_s": {"ωB97M-V": -16.2, "PBE0-D3(BJ)": -14.3, "r²SCAN-D4": -12.8, "ωB97M(2)": -16.4, "CCSD(T)": -15.7}, "spread_across_methods_in_powers_of_ten": 3.7, "in_ωB97M-V": {"set_by": "the products' parting", "ΔH_kJ_per_mol": 385, "log10_of_the_prefactor_of_exp(−ΔH/RT)_per_s": 18.9}}, "400 °C": {"log10_of_the_rate_per_s": {"ωB97M-V": -10.9, "PBE0-D3(BJ)": -9.3, "r²SCAN-D4": -8.0, "ωB97M(2)": -11.1, "CCSD(T)": -10.5}, "spread_across_methods_in_powers_of_ten": 3.1, "in_ωB97M-V": {"set_by": "the products' parting", "ΔH_kJ_per_mol": 384, "log10_of_the_prefactor_of_exp(−ΔH/RT)_per_s": 18.8}}}, "species": [{"species": "HfPh(NMe2)3", "name": "tris(dimethylamido)(phenyl)hafnium", "formula": "C12H23HfN3", "spin": "singlet", "starts_relaxed": {"by the learned potential": 32, "by DFT, until clearly higher": 1}, "in_PBE0-D3(BJ)": {"bonds_to_the_centre": [{"ligand": "Ph", "count": 1, "distances_Å": {"Hf–C": 2.244}, "bond_order": 0.73, "relaxed_force_constant_N_per_m": 185, "ligand's_intrinsic_charge_e": -0.45}, {"ligand": "NMe2", "count": 3, "distances_Å": {"Hf–N": 2.018}, "bond_order": 1.01, "relaxed_force_constant_N_per_m": 316, "ligand's_intrinsic_charge_e": -0.29}], "angles_degrees": {"C–Hf–N": [105, 108], "N–Hf–N": [111, 112]}, "centre's_charge_e": {"intrinsic": 1.34, "Bader": 2.39}, "dipole_moment_D": 1.69, "highest_filled_level_eV": -6.14, "orbital_gap_eV": 5.69, "zero_point_energy_kJ_per_mol": 876.2, "entropy_at_298_K_J_per_mol_K": 645, "strongest_harmonic_infrared_bands_[cm⁻¹,km/mol]": [[983, 329], [1297, 163], [2969, 353], [2974, 266], [3009, 245]], "atoms_Å": "Hf 0.000 0.000 0.000; C 0.496 -2.745 -1.652; C 1.218 -3.726 -2.319; C 2.599 -3.631 -2.406; C 3.248 -2.555 -1.819; C 2.512 -1.583 -1.154; C 1.114 -1.640 -1.052; H -0.584 -2.857 -1.602; H 0.704 -4.567 -2.772; H 3.167 -4.394 -2.925; H 4.328 -2.475 -1.878; H 3.053 -0.758 -0.696; C 1.897 1.921 1.677; N 1.254 0.657 1.437; C 1.643 -0.361 2.385; H 2.992 1.837 1.624; H 1.652 2.319 2.672; H 1.579 2.659 0.938; H 1.377 -0.089 3.416; H 1.150 -1.316 2.160; H 2.725 -0.555 2.357; C -2.141 -1.029 2.109; N -1.699 -0.783 0.763; C -2.647 -1.236 -0.227; H -1.400 -0.674 2.828; H -2.304 -2.100 2.295; H -3.087 -0.514 2.326; H -2.284 -1.034 -1.244; H -3.619 -0.731 -0.129; H -2.826 -2.319 -0.161; C -1.602 2.044 -1.828; N -0.381 1.454 -1.350; C 0.790 1.979 -2.014; H -1.615 3.131 -1.669; H -1.744 1.872 -2.905; H -2.463 1.624 -1.305; H 0.906 3.059 -1.848; H 1.702 1.494 -1.645; H 0.758 1.807 -3.098"}}, {"species": "Hf(NMe2)3", "name": "tris(dimethylamido)hafnium", "formula": "C6H18HfN3", "spin": "doublet", "⟨S²⟩_in_ωB97M-V": 0.752, "starts_relaxed": {"by the learned potential": 32, "by DFT, until clearly higher": 1}, "in_PBE0-D3(BJ)": {"bonds_to_the_centre": [{"ligand": "NMe2", "count": 3, "distances_Å": {"Hf–N": 2.024}, "bond_order": 1.01, "relaxed_force_constant_N_per_m": 302, "ligand's_intrinsic_charge_e": -0.33}], "angles_degrees": {"N–Hf–N": [120]}, "centre's_charge_e": {"intrinsic": 0.98, "Bader": 1.86}, "centre's_intrinsic_spin_population": 1.04, "dipole_moment_D": 0.32, "highest_filled_level_eV": -4.0, "orbital_gap_eV": 3.04, "zero_point_energy_kJ_per_mol": 639.5, "entropy_at_298_K_J_per_mol_K": 534, "strongest_harmonic_infrared_bands_[cm⁻¹,km/mol]": [[984, 354], [1293, 151], [2971, 678], [3010, 225], [3069, 131]], "atoms_Å": "Hf 0.000 0.000 0.000; C 2.575 1.302 -0.858; N 1.780 0.101 -0.957; C 2.414 -0.897 -1.779; H 2.723 1.781 -1.837; H 3.569 1.097 -0.437; H 2.100 2.036 -0.198; H 3.382 -1.215 -1.366; H 2.600 -0.523 -2.796; H 1.783 -1.784 -1.875; C -2.120 1.656 1.350; N -0.992 1.705 0.450; C -0.739 3.041 -0.024; H -1.969 2.306 2.224; H -3.052 1.972 0.860; H -2.275 0.643 1.735; H 0.094 3.054 -0.732; H -1.612 3.456 -0.546; H -0.493 3.728 0.798; C -0.179 -3.003 0.102; N -0.945 -1.782 0.170; C -2.350 -2.036 0.350; H 0.892 -2.793 0.006; H -0.301 -3.609 1.011; H -0.474 -3.627 -0.754; H -2.553 -2.567 1.292; H -2.920 -1.104 0.363; H -2.756 -2.652 -0.465"}}, {"species": "Ph", "name": "phenyl radical", "formula": "C6H5", "smiles": "[c]1ccccc1", "spin": "doublet", "⟨S²⟩_in_ωB97M-V": 0.759}], "run_times": ["search over shapes, conformers and spins, with the learned potential OrbMol-v2, 3 runs (11 to 39 atoms): 17 to 473 s each on 4 vCPUs (AMD EPYC).", "PBE0-D3(BJ) relaxations and vibrations, in the DFT code, 2 runs (28 to 39 atoms): 367 to 797 s each on 16 vCPUs (AMD EPYC).", "single points in four functionals, with PBE0's charges and bond orders, in the DFT code, 2 runs (28 to 39 atoms): 234 to 413 s each on 16 vCPUs (AMD EPYC).", "PBE0-D3(BJ) relaxations and vibrations, in the DFT code (11 atoms): 28 s on 4 vCPUs (AMD EPYC).", "single points in four functionals, with PBE0's charges and bond orders, in the DFT code (11 atoms): 41 s on 4 vCPUs (AMD EPYC).", "PBE0 single points without and with spin–orbit coupling, in the DFT code (39 atoms): 49 s on 16 vCPUs (AMD EPYC).", "CCSD(T) in a triple-zeta basis, and MP2 in a quadruple-zeta one, in the DFT code (39 atoms): 137 s on one H200.", "PBE0 single points without and with spin–orbit coupling, in the DFT code (28 atoms): 122 s on 8 vCPUs (AMD EPYC).", "CCSD(T) in a triple-zeta basis, and MP2 in a quadruple-zeta one, in the DFT code (28 atoms): 174 s on one H100.", "PBE0 single points without and with spin–orbit coupling, in the DFT code (11 atoms): 17 s on 4 vCPUs (AMD EPYC).", "CCSD(T) in a triple-zeta basis, and MP2 in a quadruple-zeta one, in the DFT code (11 atoms): 76 s on 16 vCPUs (AMD EPYC).", "PBE0-D3(BJ) single points of the two unrelaxed fragments, in the DFT code (28 atoms): 29 s on 16 vCPUs (AMD EPYC)."]}